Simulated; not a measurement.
{"formula": "W4MoO12", "space_group": "P1", "property": "Bader charges", "method": {"name": "r²SCAN+U (U = 3 eV on W and 2.7 eV on Mo), with Bader's analysis of the density", "program": "our DFT code", "known_error": "In our tests on over 100 crystals, our DFT code's and VASP's mean charges of an element differed by 0.01 e in the median, and by about 0.3 e at most, in perchlorates, where our DFT code's match a calculation with all the electrons."}, "notes": ["Sites are numbered by element in the order of the structure's list, and are given only where an element's atoms differ by 0.05 e or more.", "A Bader charge is not an oxidation state: in a salt it's usually smaller, and in an alloy it also counts how the atoms share the space.", "Our own script averages the atoms' charges, and gives any maximum of the density on a bond between two like atoms of a non-metal or metalloid to those atoms.", "The values leave out spin–orbit coupling.", "The remaining notes are on the crystal's structure and ground state.", "The gap in r²SCAN+U may be too narrow, but a U on Mo or W can also open a gap in a crystal that is really a metal.", "The magnetic orders were compared without spin–orbit coupling, which is strong on W, and can change which is lowest.", "r²SCAN+U can choose the wrong magnetic order, or give one to a crystal that really has none.", "With a U, an order of the d orbitals can distort a crystal far more than it really does."], "caution": "The crystal's structure or ground state is in some doubt; see the notes after the results.", "structure": {"cell": {"a": 6.496, "b": 6.518, "c": 10.593, "alpha": 87.97, "beta": 87.74, "gamma": 71.73}, "sites": [["W", "1a", 0, 0, 0], ["W", "1a", 0.003, 0.0244, 0.4814], ["W", "1a", 0.2497, 0.2457, 0.7493], ["W", "1a", 0.2733, 0.2625, 0.2377], ["W", "1a", 0.4897, 0.5136, 0.5048], ["W", "1a", 0.5047, 0.5158, 0.9813], ["W", "1a", 0.7503, 0.7451, 0.2486], ["W", "1a", 0.7715, 0.763, 0.7377], ["Mo", "1a", 0.5021, 0.0166, 0.4929], ["Mo", "1a", 0.9977, 0.5012, 0.9987], ["O", "1a", 0.0303, 0.5322, 0.1941], ["O", "1a", 0.0434, 0.1699, 0.3406], ["O", "1a", 0.1429, 0.188, 0.0856], ["O", "1a", 0.1521, 0.0443, 0.8507], ["O", "1a", 0.1786, 0.1524, 0.5862], ["O", "1a", 0.2094, 0.7031, 0.0229], ["O", "1a", 0.295, 0.8073, 0.4662], ["O", "1a", 0.3248, 0.3578, 0.9062], ["O", "1a", 0.3472, 0.4654, 0.6467], ["O", "1a", 0.3584, 0.3303, 0.4051], ["O", "1a", 0.4667, 0.353, 0.1444], ["O", "1a", 0.4748, 0.9817, 0.2966], ["O", "1a", 0.5284, 0.0421, 0.7114], ["O", "1a", 0.5489, 0.6569, 0.8383], ["O", "1a", 0.6384, 0.6997, 0.5832], ["O", "1a", 0.6538, 0.553, 0.3452], ["O", "1a", 0.6811, 0.648, 0.0839], ["O", "1a", 0.7038, 0.2123, 0.5239], ["O", "1a", 0.8015, 0.3004, 0.9675], ["O", "1a", 0.8179, 0.8703, 0.4077], ["O", "1a", 0.8491, 0.9563, 0.1485], ["O", "1a", 0.863, 0.814, 0.9059], ["O", "1a", 0.9613, 0.8576, 0.6449], ["O", "1a", 0.9775, 0.4699, 0.7792]], "relaxed_in": "r²SCAN+U (U = 3 eV on W and 2.7 eV on Mo)", "starting_structure": "a calculated one from the Alexandria database"}, "values": {"mean_charges_e": {"W": 2.93, "Mo": 2.29, "O": -1.17}, "charges_of_unlike_sites_e": {"W1": 2.91, "W2": 2.92, "W3": 3.0, "W4": 2.92, "W5": 2.9, "W6": 2.92, "W7": 2.93, "W8": 2.93, "O1": -1.18, "O2": -1.11, "O3": -1.19, "O4": -1.12, "O5": -1.2, "O6": -1.2, "O7": -1.19, "O8": -1.2, "O9": -1.1, "O10": -1.2, "O11": -1.11, "O12": -1.18, "O13": -1.19, "O14": -1.11, "O15": -1.2, "O16": -1.13, "O17": -1.19, "O18": -1.2, "O19": -1.2, "O20": -1.19, "O21": -1.15, "O22": -1.2, "O23": -1.1, "O24": -1.19}, "mean_basin_volumes_Å3": {"W": 10.2, "Mo": 10.6, "O": 13.2}}, "ground_state": {"method": "r²SCAN+U", "program": "our DFT code", "energy_above_hull_meV_per_atom": 127, "magnetic_order": "antiferromagnetic"}, "notes_on_the_results": {"notes": ["The remaining notes are on the crystal's structure and ground state.", "The crystal's relaxation began in space group I4/mmm with 17 atoms in the primitive cell, and didn't keep that symmetry.", "Against the structure on which the magnetic orders were first compared, the lowest one's relaxation shifts atoms by up to 0.17 Å.", "A U works against bonds between atoms of Mo or W, and favours moments in their place: in our tests with r²SCAN, it removed the pairs of MoO₂'s measured structure, and took the real La₂Mo₂O₇ from 9 to 67 meV per atom above the hull. Here such atoms have moments and lie near enough to bond, so those moments, the structure and any gap may be false, and the crystal may seem more stable than it is."]}, "run_times": {"this_property": ["Our DFT code, r²SCAN+U single point with Bader charges (68 atoms, 48 k-points, spin-polarised): 4.9 min on 16 vCPUs (AMD EPYC)."]}}